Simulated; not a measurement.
{"formula": "SrCa5Mg3", "space_group": "P6_3/mcm", "property": "Bader charges", "method": {"name": "r²SCAN, with Bader's analysis of the density", "program": "our DFT code", "known_error": "In our tests on over 100 crystals, our DFT code's and VASP's mean charges of an element differed by 0.01 e in the median, and by about 0.3 e at most, in perchlorates, where our DFT code's match a calculation with all the electrons."}, "notes": ["A Bader charge is not an oxidation state: in a salt it's usually smaller, and in an alloy it also counts how the atoms share the space.", "Our own script averages the atoms' charges, and gives any maximum of the density on a bond between two like atoms of a non-metal or metalloid to those atoms.", "Electrons between the atoms, as in an electride, count as an atom's unless the density has a maximum there."], "structure": {"cell": {"a": 10.222, "c": 7.274}, "sites": [["Sr", "2b", 0, 0, 0], ["Ca", "4d", "1/3", "2/3", 0], ["Ca", "6g", 0.3385, 0, 0.25], ["Mg", "6g", 0.6657, 0, 0.25]], "relaxed_in": "r²SCAN", "starting_structure": "a calculated one from the Alexandria database"}, "values": {"mean_charges_e": {"Sr": 1.0, "Ca": 1.1, "Mg": -2.17}, "mean_basin_volumes_Å3": {"Sr": 27.2, "Ca": 21.4, "Mg": 65.0}}, "ground_state": {"method": "r²SCAN", "program": "our DFT code", "energy_above_hull_meV_per_atom": 60, "magnetic_order": "none"}, "run_times": {"this_property": ["Our DFT code, r²SCAN single point with Bader charges (18 atoms, 175 k-points): 9 s on 16 vCPUs (AMD EPYC)."]}}